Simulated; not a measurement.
{"case": "Zn in place of Al, Ga or In at the interface of In₀.₅Al₀.₅P on In₀.₅Ga₀.₅P(001)", "method": "The results below are calculated by density functional theory, and not measured. Each follows the name of its functional. The learned potential PET-MAD relaxed 144 starting structures. From its lowest and displacements of the best, r²SCAN in our DFT code (PAW, 500 eV, Gaussian smearing of 0.1 eV) relaxed 23 to 0.02 eV/Å on a shifted 3×3 k-mesh, and gave the listed sites' values on 7×7. The cell keeps the clean superlattice's size. HSE06, also in our DFT code, ran on the whole cell at r²SCAN's structures. Its value is its difference from r²SCAN on 3×3, added to r²SCAN's. Taking that on 2×2 instead moves the energies and shifts that are given by up to 0.01 eV. For 4 of HSE06's sites our DFT code warned that a state with a gap or unpaired electrons might lie lower, which wasn't pursued. Band edges are the bulk crystal's in the same functional, placed in the cell by the potential at its atoms. For the lower density, only each region's lowest site, and any undistorted rival of a distorted one, were relaxed again by r²SCAN in a wider cell, with spin where they had it and values on 4×4. The meshes leave a change of under about 0.03 eV between the densities unresolved. A site has spin only where a moment is given. Nothing has spin–orbit coupling.", "check_against_measurements": "Eight partition energies, of B, P and As between Si or Ge and SiGe and of Be and Zn at junctions on GaAs and InP, were compared with values worked out from measured concentrations, after scaling to the measured alloy where that differed. r²SCAN had the preferred side right in all eight and missed them by 0.05 eV (root mean square), and HSE06 by 0.07 eV, against 0.12 eV for guessing no preference. Arsenic was tested only against Ge, and the values on Si are means over two ordered alloys, of which that with 25% Ge gave P no preference. No measurement tested the segregation energies to the interface itself, the shifts, the offsets, any interstitial, any other dopant or host, or any other sort of junction.", "numerical_checks": "In 13 cases at such junctions, r²SCAN single points in VASP came within 0.02 eV of our DFT code's for one segregation energy each and any shift, and a finer k-mesh moved those by up to 0.02 eV. A longer search found no lower site for that energy. In eight more, with Li, Na, Cu, Br, Tl, Pb, Sc and Cd, r²SCAN in VASP came within 0.03 eV.", "limits": "This is one ordered interface at 0 K, with one dopant atom in each cell. It has no steps, dislocations, vacancies, clusters or second phases, which can dominate a real sample, and nothing tests whether so much of the dopant would dissolve.", "interface": "Calculated figures here are r²SCAN's, unless another method is named. The cell is a coherent (001) superlattice of 28 Å of In₀.₅Ga₀.₅P and 28 Å of In₀.₅Al₀.₅P, in the zinc-blende structure, at r²SCAN's lattice constant of In₀.₅Ga₀.₅P (a = 5.679 Å). The In₀.₅Al₀.₅P is compressed by 0.1% in the plane. The In₀.₅Ga₀.₅P is an ordered stand-in for the random alloy, in which every P has two In and two Ga neighbours. Its cations have the CuAu order, along an axis in the interface's plane. The In₀.₅Al₀.₅P is an ordered stand-in for the random alloy, in which every P has two In and two Al neighbours. Its cations have the CuAu order, along an axis in the interface's plane. The two crystals share a plane of P at each interface, which is counted with the crystal below it. The atoms and the period were relaxed in r²SCAN from the ideal lattice's sites. No intermixed or stepped interface was tried, and there are no dislocations.", "definitions": "The segregation energy is that of the cell with Zn on the lowest site found at the interface, less that with it on the lowest found in one side's interior, both in place of Al, Ga or In. It is negative where the dopant prefers the interface, which reaches from about 4.5 Å under the boundary to 3.6 Å over it. The boundary is the height at which In₀.₅Ga₀.₅P, below, meets In₀.₅Al₀.₅P. The energies in sites count from that lowest site at the interface. Every cell is neutral and has one dopant, so in an interior too the dopants form a sheet. Its carriers can pass to the other side, 1 to 2 nm away, so that reference isn't a bulk crystal's at a set Fermi level. The shift is the rise that the dopant gives to the bands of In₀.₅Al₀.₅P against those of In₀.₅Ga₀.₅P, from the electrostatic potential at each side's deep atoms, followed along its slope to the boundary. Only one of the cell's two interfaces is doped. An offset is the edge of In₀.₅Al₀.₅P less that of In₀.₅Ga₀.₅P. Sites that replace different atoms are compared at the chemical potentials that the crystals InP, GaP and AlP set. It wasn't tried in place of P or as an interstitial, where it may lie lower.", "dopant_density_in_1e14_per_cm2": 1.55, "segregation_energy_eV": {"from the interior of In₀.₅Ga₀.₅P": {"r2SCAN": 0.03, "HSE06": 0.03}, "from the interior of In₀.₅Al₀.₅P": {"r2SCAN": -0.16, "HSE06": -0.15}}, "band_offset_shift_eV": {"r2SCAN": null, "HSE06": null}, "lowest_site_at_the_interface": {"relaxed_in": "r2SCAN", "place": "the fourth atomic layer of In₀.₅Ga₀.₅P", "sort": "in place of Ga", "height_over_the_boundary_A": -4.3, "neighbours": "4 P at 2.38 Å", "replaces_atom": 67}, "partition_energy_eV": {"inside In₀.₅Al₀.₅P less inside In₀.₅Ga₀.₅P": {"r2SCAN": 0.19, "HSE06": 0.18}}, "band_offsets_eV": {"r2SCAN": {"clean": {"valence": -0.23, "conduction": 0.32}}, "HSE06": {"clean": {"valence": -0.23, "conduction": 0.28}}}, "at_a_lower_density_in_r2SCAN": {"dopant_density_in_1e14_per_cm2": 0.78, "segregation_energy_eV": {"from the interior of In₀.₅Ga₀.₅P": 0.04, "from the interior of In₀.₅Al₀.₅P": -0.17}, "band_offset_shift_eV": null, "neighbours_at_the_interface": "4 P at 2.39 Å"}, "sites": [{"relaxed_in": "r2SCAN", "place": "the interior of In₀.₅Ga₀.₅P", "sort": "in place of In", "height_over_the_boundary_A": -15.6, "neighbours": "4 P at 2.38 Å", "replaces_atom": 33, "counts_as_the_interface": false, "energy_eV": {"r2SCAN": 0.01}}, {"relaxed_in": "r2SCAN", "place": "the interior of In₀.₅Ga₀.₅P", "sort": "in place of Ga", "height_over_the_boundary_A": -15.6, "neighbours": "4 P at 2.38 Å", "replaces_atom": 35, "counts_as_the_interface": false, "energy_eV": {"r2SCAN": -0.03, "HSE06": -0.03}}, {"relaxed_in": "r2SCAN", "place": "the eighth atomic layer of In₀.₅Ga₀.₅P", "sort": "in place of Ga", "height_over_the_boundary_A": -9.9, "neighbours": "4 P at 2.38 Å", "replaces_atom": 51, "counts_as_the_interface": false, "energy_eV": {"r2SCAN": -0.03}}, {"relaxed_in": "r2SCAN", "place": "the fourth atomic layer of In₀.₅Ga₀.₅P", "sort": "in place of Ga", "height_over_the_boundary_A": -4.3, "neighbours": "4 P at 2.38 Å", "replaces_atom": 67, "counts_as_the_interface": true, "energy_eV": {"r2SCAN": 0.0, "HSE06": 0.0}, "band_offset_shift_eV": {"r2SCAN": null, "HSE06": null}}, {"relaxed_in": "r2SCAN", "place": "the fourth atomic layer of In₀.₅Ga₀.₅P", "sort": "in place of In", "height_over_the_boundary_A": -4.3, "neighbours": "4 P at 2.38 Å", "replaces_atom": 65, "counts_as_the_interface": true, "energy_eV": {"r2SCAN": 0.05}, "band_offset_shift_eV": {"r2SCAN": null}}, {"relaxed_in": "r2SCAN", "place": "the second atomic layer of In₀.₅Ga₀.₅P", "sort": "in place of Ga", "height_over_the_boundary_A": -1.4, "neighbours": "4 P at 2.38 to 2.39 Å", "replaces_atom": 75, "counts_as_the_interface": true, "energy_eV": {"r2SCAN": 0.03, "HSE06": 0.03}, "band_offset_shift_eV": {"r2SCAN": null, "HSE06": null}}, {"relaxed_in": "r2SCAN", "place": "the second atomic layer of In₀.₅Ga₀.₅P", "sort": "in place of In", "height_over_the_boundary_A": -1.4, "neighbours": "4 P at 2.38 to 2.39 Å", "replaces_atom": 73, "counts_as_the_interface": true, "energy_eV": {"r2SCAN": 0.09}, "band_offset_shift_eV": {"r2SCAN": null}}, {"relaxed_in": "r2SCAN", "place": "the interior of In₀.₅Al₀.₅P", "sort": "in place of Al", "height_over_the_boundary_A": 12.8, "neighbours": "4 P at 2.38 to 2.39 Å", "replaces_atom": 115, "counts_as_the_interface": false, "energy_eV": {"r2SCAN": 0.16, "HSE06": 0.15}}, {"relaxed_in": "r2SCAN", "place": "the interior of In₀.₅Al₀.₅P", "sort": "in place of In", "height_over_the_boundary_A": 12.8, "neighbours": "4 P at 2.39 to 2.40 Å", "replaces_atom": 113, "counts_as_the_interface": false, "energy_eV": {"r2SCAN": 0.24}}], "change_in_an_electrons_potential_energy": {"about": "In r²SCAN, with the dopant on that lowest site: the median over the other atoms in slices of 4 Å, against the deep atoms of In₀.₅Ga₀.₅P.", "height_over_the_boundary_A": [-26, -22, -18, -14, -10, -6, -1, 2, 6, 10, 14, 18, 22, 26, 28], "eV": [-0.03, -0.04, -0.03, -0.02, 0.06, 0.19, 0.21, 0.13, 0.09, 0.06, 0.04, 0.02, 0.0, -0.01, -0.02]}, "why_null": ["For r²SCAN's shift, HSE06's shift, the lower density's shift and a shift in sites: the doped cell has a partly filled band or bent bands, so that the shift depends on where it's read."], "structures": {"about": "Cartesian positions in Å, both relaxed in r²SCAN. The doped one has the lowest site at the interface, and began from PET-MAD's relaxed structure. Atoms count from 1.", "cell": [[8.032, 0.0, 0.0], [0.0, 8.032, 0.0], [0.0, 0.0, 56.7948]], "boundary_z": 27.65, "clean": ["In 0.000 -0.001 0.709", "In 4.016 4.017 0.709", "Ga 4.015 0.001 0.718", "Ga 0.000 4.015 0.718", "P 2.092 -0.088 2.131", "P 6.108 3.928 2.131", "P 5.939 0.087 2.131", "P 1.923 4.103 2.131", "In 2.006 2.008 3.546", "In 6.024 6.024 3.546", "Ga 2.008 6.024 3.549", "Ga 6.022 2.008 3.549", "P 4.099 1.923 4.965", "P 0.085 5.938 4.965", "P 3.931 6.111 4.965", "P -0.088 2.094 4.965", "In -0.001 0.000 6.382", "In 4.013 4.017 6.383", "Ga 4.015 0.001 6.382", "Ga -0.002 4.016 6.383", "P 2.093 -0.084 7.800", "P 6.108 3.932 7.800", "P 5.936 0.088 7.800", "P 1.920 4.103 7.800", "In 2.003 2.009 9.218", "In 6.021 6.026 9.218", "Ga 2.006 6.026 9.217", "Ga 6.019 2.010 9.217", "P 4.098 1.927 10.635", "P 0.083 5.941 10.635", "P 3.927 6.114 10.635", "P -0.090 2.097 10.635", "In -0.005 0.003 12.053", "In 4.010 4.020 12.053", "Ga 4.011 0.005 12.052", "Ga -0.005 4.019 12.052", "P 2.089 -0.079 13.470", "P 6.104 3.936 13.470", "P 5.933 0.092 13.470", "P 1.916 4.108 13.471", "In 2.001 2.014 14.888", "In 6.017 6.030 14.887", "Ga 2.002 6.031 14.888", "Ga 6.017 2.014 14.887", "P 4.095 1.931 16.305", "P 0.079 5.945 16.305", "P 3.924 6.118 16.305", "P -0.093 2.101 16.305", "In -0.006 0.007 17.723", "In 4.009 4.025 17.724", "Ga 4.009 0.009 17.723", "Ga -0.008 4.023 17.723", "P 2.088 -0.077 19.141", "P 6.103 3.939 19.141", "P 5.931 0.095 19.140", "P 1.914 4.110 19.140", "In 2.003 2.016 20.559", "In 6.019 6.033 20.559", "Ga 2.002 6.032 20.558", "Ga 6.018 2.016 20.558", "P 4.097 1.931 21.976", "P 0.081 5.945 21.976", "P 3.924 6.117 21.976", "P -0.092 2.100 21.976", "In -0.002 0.006 23.395", "In 4.012 4.024 23.395", "Ga 4.012 0.008 23.391", "Ga -0.005 4.022 23.392", "P 2.093 -0.081 24.811", "P 6.108 3.936 24.811", "P 5.933 0.088 24.809", "P 1.916 4.102 24.810", "In 2.009 2.010 26.233", "In 6.024 6.029 26.233", "Ga 2.007 6.026 26.224", "Ga 6.024 2.011 26.223", "P 4.107 1.921 27.649", "P 0.090 5.936 27.649", "P 3.925 6.110 27.648", "P -0.090 2.093 27.648", "In 0.003 -0.001 29.070", "In 4.018 4.015 29.071", "Al 4.018 -0.002 29.066", "Al 0.001 4.014 29.065", "P 2.102 -0.095 30.490", "P 6.117 3.923 30.490", "P 5.936 0.083 30.490", "P 1.918 4.098 30.490", "In 2.013 2.001 31.914", "In 6.028 6.019 31.915", "Al 2.011 6.017 31.911", "Al 6.028 2.003 31.911", "P 4.112 1.911 33.335", "P 0.095 5.926 33.335", "P 3.929 6.106 33.335", "P -0.086 2.091 33.335", "In 0.005 -0.007 34.757", "In 4.020 4.008 34.758", "Al 4.022 -0.008 34.756", "Al 0.004 4.008 34.757", "P 2.104 -0.099 36.179", "P 6.119 3.917 36.179", "P 5.939 0.081 36.179", "P 1.922 4.098 36.180", "In 2.014 1.999 37.602", "In 6.029 6.015 37.602", "Al 2.014 6.016 37.601", "Al 6.029 1.999 37.601", "P 4.112 1.910 39.024", "P 0.096 5.926 39.024", "P 3.931 6.107 39.024", "P -0.085 2.091 39.024", "In 0.004 -0.007 40.446", "In 4.019 4.009 40.446", "Al 4.021 -0.008 40.447", "Al 0.003 4.009 40.446", "P 2.103 -0.096 41.868", "P 6.117 3.920 41.868", "P 5.938 0.085 41.869", "P 1.921 4.101 41.868", "In 2.010 2.003 43.290", "In 6.026 6.019 43.291", "Al 2.010 6.019 43.290", "Al 6.027 2.003 43.291", "P 4.109 1.914 44.712", "P 0.092 5.930 44.712", "P 3.928 6.111 44.713", "P -0.088 2.096 44.714", "In 0.000 -0.004 46.135", "In 4.015 4.013 46.134", "Al 4.017 -0.002 46.135", "Al 0.000 4.014 46.135", "P 2.098 -0.090 47.557", "P 6.114 3.926 47.557", "P 5.935 0.091 47.558", "P 1.918 4.107 47.557", "In 2.007 2.008 48.979", "In 6.024 6.025 48.979", "Al 2.008 6.024 48.980", "Al 6.024 2.009 48.980", "P 4.106 1.918 50.401", "P 0.090 5.934 50.402", "P 3.926 6.117 50.402", "P -0.091 2.101 50.402", "In 0.000 0.001 51.822", "In 4.015 4.017 51.822", "Al 4.016 0.002 51.826", "Al -0.001 4.018 51.826", "P 2.096 -0.091 53.247", "P 6.112 3.926 53.247", "P 5.935 0.094 53.246", "P 1.919 4.109 53.246", "In 2.008 2.009 54.666", "In 6.023 6.026 54.666", "Al 2.007 6.025 54.671", "Al 6.024 2.010 54.672", "P 4.102 1.918 56.089", "P 0.085 5.933 56.088", "P 3.929 6.115 56.088", "P -0.087 2.098 56.088"], "doped": ["In -0.001 0.001 0.717", "In 4.015 4.017 0.716", "Ga 4.014 0.000 0.725", "Ga -0.002 4.016 0.725", "P 2.090 -0.087 2.140", "P 6.106 3.929 2.141", "P 5.939 0.088 2.140", "P 1.923 4.104 2.140", "In 2.007 2.008 3.556", "In 6.022 6.024 3.556", "Ga 2.007 6.024 3.559", "Ga 6.022 2.008 3.559", "P 4.100 1.922 4.977", "P 0.084 5.938 4.977", "P 3.929 6.110 4.977", "P -0.087 2.094 4.977", "In -0.001 0.000 6.395", "In 4.015 4.016 6.395", "Ga 4.015 0.000 6.396", "Ga -0.001 4.016 6.395", "P 2.092 -0.086 7.814", "P 6.109 3.930 7.814", "P 5.937 0.086 7.814", "P 1.921 4.102 7.814", "In 2.006 2.008 9.233", "In 6.023 6.024 9.233", "Ga 2.006 6.024 9.233", "Ga 6.023 2.008 9.232", "P 4.101 1.923 10.650", "P 0.085 5.938 10.652", "P 3.929 6.109 10.650", "P -0.087 2.094 10.652", "In -0.001 0.000 12.072", "In 4.015 4.016 12.072", "Ga 4.015 0.000 12.068", "Ga -0.001 4.016 12.072", "P 2.095 -0.085 13.486", "P 6.109 3.930 13.489", "P 5.935 0.084 13.486", "P 1.921 4.101 13.489", "In 2.009 2.007 14.910", "In 6.021 6.024 14.910", "Ga 2.009 6.026 14.908", "Ga 6.020 2.005 14.908", "P 4.102 1.921 16.325", "P 0.087 5.943 16.317", "P 3.928 6.109 16.325", "P -0.089 2.087 16.317", "In -0.001 -0.001 17.754", "In 4.015 4.015 17.753", "Ga 4.015 -0.001 17.753", "Ga -0.001 4.015 17.731", "P 2.093 -0.088 19.161", "P 6.122 3.934 19.143", "P 5.937 0.085 19.161", "P 1.909 4.095 19.143", "In 2.032 2.013 20.591", "In 5.999 6.017 20.591", "Ga 2.016 6.008 20.581", "Ga 6.015 2.022 20.581", "P 4.120 1.911 21.980", "P 0.080 5.945 21.986", "P 3.911 6.119 21.979", "P -0.081 2.084 21.986", "In 0.001 -0.001 23.447", "In 4.016 4.015 23.357", "Zn 4.016 -0.001 23.399", "Ga 0.000 4.015 23.398", "P 2.108 -0.103 24.813", "P 6.104 3.938 24.809", "P 5.925 0.101 24.812", "P 1.927 4.092 24.808", "In 2.002 1.981 26.214", "In 6.029 6.049 26.213", "Ga 1.992 6.032 26.213", "Ga 6.039 1.997 26.213", "P 4.108 1.921 27.637", "P 0.085 5.925 27.654", "P 3.924 6.109 27.636", "P -0.085 2.105 27.654", "In 0.000 -0.001 29.053", "In 4.016 4.015 29.052", "Al 4.016 -0.001 29.049", "Al 0.000 4.015 29.071", "P 2.100 -0.090 30.482", "P 6.110 3.925 30.489", "P 5.932 0.089 30.482", "P 1.922 4.105 30.489", "In 2.009 2.005 31.904", "In 6.022 6.025 31.904", "Al 2.009 6.025 31.904", "Al 6.022 2.005 31.904", "P 4.106 1.915 33.332", "P 0.090 5.934 33.329", "P 3.925 6.115 33.332", "P -0.091 2.097 33.329", "In -0.001 -0.001 34.750", "In 4.015 4.015 34.750", "Al 4.015 0.000 34.754", "Al -0.001 4.015 34.750", "P 2.097 -0.091 36.177", "P 6.114 3.925 36.175", "P 5.934 0.090 36.177", "P 1.917 4.107 36.175", "In 2.007 2.008 37.597", "In 6.023 6.023 37.597", "Al 2.007 6.024 37.598", "Al 6.023 2.008 37.598", "P 4.105 1.918 39.022", "P 0.089 5.933 39.022", "P 3.925 6.114 39.022", "P -0.091 2.099 39.022", "In -0.001 0.000 40.443", "In 4.015 4.016 40.444", "Al 4.015 0.000 40.444", "Al -0.001 4.016 40.445", "P 2.097 -0.090 41.868", "P 6.113 3.926 41.868", "P 5.933 0.091 41.868", "P 1.917 4.107 41.868", "In 2.007 2.008 43.290", "In 6.023 6.025 43.290", "Al 2.007 6.024 43.290", "Al 6.023 2.008 43.290", "P 4.105 1.918 44.714", "P 0.089 5.934 44.714", "P 3.925 6.115 44.714", "P -0.091 2.099 44.714", "In -0.001 0.001 46.136", "In 4.014 4.017 46.135", "Al 4.015 0.001 46.137", "Al -0.001 4.017 46.136", "P 2.097 -0.090 47.560", "P 6.113 3.926 47.560", "P 5.933 0.091 47.560", "P 1.916 4.107 47.560", "In 2.006 2.009 48.981", "In 6.023 6.025 48.981", "Al 2.006 6.025 48.983", "Al 6.022 2.009 48.983", "P 4.104 1.918 50.406", "P 0.088 5.933 50.406", "P 3.925 6.116 50.406", "P -0.091 2.100 50.406", "In -0.002 0.001 51.826", "In 4.015 4.017 51.826", "Al 4.014 0.001 51.830", "Al -0.001 4.017 51.830", "P 2.095 -0.091 53.252", "P 6.111 3.925 53.252", "P 5.934 0.092 53.252", "P 1.918 4.108 53.252", "In 2.007 2.009 54.671", "In 6.022 6.025 54.671", "Al 2.006 6.025 54.677", "Al 6.022 2.009 54.677", "P 4.101 1.918 56.096", "P 0.085 5.934 56.096", "P 3.928 6.115 56.096", "P -0.088 2.099 56.096"]}, "run_times": ["r²SCAN relaxation in our DFT code, 24 runs (160 atoms): 143 to 381 s each on 16 vCPUs (AMD EPYC).", "search of the dopant's sites with the learned potential PET-MAD (160 atoms): 216 s on 16 vCPUs (Intel Xeon).", "r²SCAN single point in our DFT code, 22 runs (2 to 160 atoms): 5 to 266 s each on 16 vCPUs (AMD EPYC).", "r²SCAN single point in our DFT code, 14 runs (160 to 320 atoms): 246 to 550 s each on 32 vCPUs (AMD EPYC).", "HSE06 single point in our DFT code, 9 runs (160 atoms): 97 to 234 s each on 32 vCPUs (AMD EPYC).", "HSE06 single point in our DFT code, 3 runs (2 to 160 atoms): 8 to 191 s each on 16 vCPUs (AMD EPYC).", "r²SCAN relaxation in our DFT code, 4 runs (320 atoms): 130 to 232 s each on 32 vCPUs (AMD EPYC).", "r²SCAN band edges of a bulk crystal in our DFT code, 4 runs (8 atoms): 6 to 13 s each on 16 vCPUs (AMD EPYC).", "HSE06 band edges of a bulk crystal in our DFT code, 2 runs (8 atoms): 25 to 29 s each on 16 vCPUs (AMD EPYC)."]}